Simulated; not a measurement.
{"formula": "Be2SnSiAs4", "space_group": "I-4", "property": "dielectric response", "method": {"name": "r²SCAN perturbation theory, at 0 K", "program": "dft", "known_error": "In our tests against measurements, in r²SCAN, electronic permittivities of main-group and closed-shell compounds were typically 4% too high (65 crystals), and static ones under 20 were 4% off (85, mostly measured at room temperature)."}, "notes": ["In our tests on crystals that have gaps under 1.5 eV and no Pb or Bi, the electronic permittivity was up to 40% off.", "The indices and the reflectance, at normal incidence, hold well below the gap and above the vibrations, and the polarisability is by Clausius and Mossotti's relation. A single permittivity is a mean over directions, and the single index and the reflectance follow from the mean electronic permittivity. The principal indices are listed lowest first, and the birefringence is their spread.", "Tensors have x along a and y in the plane of a and b, and a Born tensor is that of the atom at its site's listed position, with a row for each direction of the field. An element's sites are numbered in the structure's order.", "The listed frequencies are harmonic, at Γ and transverse, with each degenerate set given once. Stability away from Γ wasn't calculated.", "The static permittivity is for a cell that keeps its shape, so it leaves out any part from a piezoelectric strain.", "The values leave out spin–orbit coupling.", "The remaining notes are on the crystal's structure and ground state.", "With spin–orbit coupling a gap in r²SCAN is usually too narrow, so it needn't be nearer the real one than the gap without."], "caution": "Some of these results are doubtful; see the notes after them.", "structure": {"cell": {"a": 5.475, "c": 10.974}, "sites": [["Be", "2a", 0, 0, 0], ["Be", "2c", 0, 0.5, 0.25], ["Sn", "2b", 0, 0, 0.5], ["Si", "2d", 0, 0.5, 0.75], ["As", "8g", 0.2164, 0.23, 0.1322]], "relaxed_in": "r²SCAN", "starting_structure": "a calculated one from the Open Quantum Materials Database"}, "values": {"static_permittivity": 12.1, "electronic_permittivity": 10.6, "ionic_permittivity": 1.47, "refractive_index": 3.25, "principal_refractive_indices": [3.212, 3.275, 3.275], "birefringence": 0.063, "reflectance_below_the_gap": 0.281, "electronic_polarisability_Å3_per_formula_unit": 29.9, "static_permittivity_tensor": [[12.1, 0, 0], [0, 12.1, 0], [0, 0, 12.0]], "electronic_permittivity_tensor": [[10.7, 0, 0], [0, 10.7, 0], [0, 0, 10.3]], "born_charges_e": [{"site": "Be1", "mean": 1.11, "tensor": [[0.94, 0.27, 0], [-0.27, 0.94, 0], [0, 0, 1.45]]}, {"site": "Be2", "mean": 1.26, "tensor": [[1.39, -0.41, 0], [0.41, 1.39, 0], [0, 0, 1.0]]}, {"site": "Sn", "mean": 2.19, "tensor": [[2.11, -0.25, 0], [0.25, 2.11, 0], [0, 0, 2.35]]}, {"site": "Si", "mean": 1.86, "tensor": [[1.82, 0.68, 0], [-0.68, 1.82, 0], [0, 0, 1.92]]}, {"site": "As", "mean": -1.6, "tensor": [[-1.45, 0.09, -0.06], [0.23, -1.68, -0.14], [-0.25, -0.37, -1.68]]}], "infrared_active_frequencies_cm-1": [101, 125, 153, 164, 239, 249, 360, 382, 456, 495, 503, 546], "permittivity_that_each_adds": [0.14, 0.22, 0.06, 0.02, 0.13, 0.05, 0.07, 0.21, 0.12, 0.26, 0.13, 0.06], "other_optical_frequencies_cm-1": [193, 199, 222], "highest_polar_longitudinal_frequency_cm-1": 552}, "ground_state": {"method": "r²SCAN", "program": "dft", "energy_above_hull_meV_per_atom": 14, "magnetic_order": "none"}, "notes_on_the_results": {"notes": ["The k-mesh may be coarse for the vibrations. It wasn't refined further, since a small error in their forces would change the static permittivity by under 4%.", "The least direct gap is only 1.39 eV in r²SCAN, whose gaps are usually too narrow, so the electronic permittivity and the figures that follow from it may be too large. In our tests r²SCAN's ε∞ was 7% above measurement in GaAs, but 29% in Cu₂O, whose band edge has d states.", "Of the 1.47 that the ions add to the mean permittivity, 0.26 comes from the vibration at 495 cm⁻¹ (kinetic energy 91% Be), 0.22 from that at 125 cm⁻¹ (51% As and 43% Sn) and 0.21 from that at 382 cm⁻¹ (82% Si and 16% As). The lowest vibration that adds 0.1 or more is at 101 cm⁻¹ (60% As and 31% Sn), and adds 0.14. The polar vibrations' mean frequency, weighted by what each adds and taken over inverse squares, is 195 cm⁻¹.", "The lowest optical vibration's kinetic energy is 60% As and 31% Sn, and the highest one's 94% Be.", "The remaining notes are on the crystal's structure and ground state.", "At its size, the gap in r²SCAN is typically 20 to 40% too narrow, by our tests, and can be under half the real one."]}, "run_times": {"this_property": ["r²SCAN DFPT Γ-point phonons, permittivity and Born charges with their ground state (8 atoms, 128 k-points, 432-point k-mesh for the density and further k-points of its own for the field's response): 82 s on 16 vCPUs (AMD EPYC)."]}}